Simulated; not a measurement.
{"formula": "YZrAg4", "space_group": "P4/mmm", "property": "orbital make-up of the electronic states", "method": {"name": "r²SCAN, with Löwdin's projections of the states", "program": "our DFT code", "known_error": "In our tests on 61 crystals, our DFT code and VASP agreed within 0.05 eV on a centre and 1 point on a share nine times in ten, but another choice of orbitals often changes a share by 10 to 60% of itself, and typically moves a centre by 0.1 eV, or by 0.3 for an early metal's d and 0.7 for a metal's p."}, "notes": ["Our DFT code projects the states on free atoms' orbitals, made orthogonal by Löwdin's method, and our own script averages over energy, so counts and shares are approximate.", "A shell's centre is the mean energy of the middle 80% of its filled states, over all its element's atoms, and its marks are the means around their 10% and 90% points. Its count includes its share of the bonds, so a formally empty shell has one too.", "Energies are from the Fermi level, and states are counted down to −12 eV, or −17 for Y 4d and Zr 4d. A shell may have gaps between its marks, so its centre is a mean and needn't be a level. Weight in a distant band can pull a mark far out, and the centre too.", "Densities of states are of both spins, and are converged to about 5%, except beside narrow peaks and in dips. Those at the Fermi level are averaged over about 0.1 eV, so beside a steep edge they take in its tail.", "The rest of the states lies in shells that aren't named, such as most elements' outer s, or in no orbital, as between the atoms. Most metals' empty p shells aren't projected on, so their neighbours' counts and shares take in part of that weight.", "The d shell of Y is wide enough to take in part of the neighbours' states, so its weight in the filled states and at the Fermi level can be too high.", "The remaining notes are on the crystal's structure and ground state.", "r²SCAN can give a metal moments that are too large, or that the real one lacks, and can choose the wrong order."], "caution": "The crystal's structure or ground state is in some doubt; see the notes after the results.", "structure": {"cell": {"a": 3.62, "c": 9.146}, "sites": [["Y", "1a", 0, 0, 0], ["Zr", "1d", 0.5, 0.5, 0.5], ["Ag", "2g", 0, 0, 0.3353], ["Ag", "2h", 0.5, 0.5, 0.1801]], "relaxed_in": "r²SCAN", "starting_structure": "a calculated one from the Open Quantum Materials Database"}, "values": {"filled_shells": {"Y 4d": {"electrons_per_atom": 2.3, "centre_eV": -2.28, "lower_mark_eV": -5.8, "upper_mark_eV": -0.4}, "Zr 4d": {"electrons_per_atom": 3.2, "centre_eV": -2.02, "lower_mark_eV": -5.8, "upper_mark_eV": -0.3}, "Ag 4d": {"electrons_per_atom": 9.7, "centre_eV": -5.31, "lower_mark_eV": -6.1, "upper_mark_eV": -4.4}}, "states_at_the_fermi_level_per_eV_per_atom": 0.3, "mean_states_per_eV_per_atom_in_ranges_from_the_fermi_level": {"−1.5 to 0 eV": 0.46, "−0.3 to 0 eV": 0.42, "0 to 0.3 eV": 0.27, "0 to 1.5 eV": 0.63}, "shares_at_the_fermi_level_percent": {"Zr 4d": 39, "Y 4d": 24, "Ag 4d": 5, "the rest": 31}, "states_at_the_fermi_level_per_eV_per_atom_of_its_element": {"Y 4d": 0.43, "Zr 4d": 0.7, "Ag 4d": 0.025}}, "ground_state": {"method": "r²SCAN", "program": "our DFT code", "energy_above_hull_meV_per_atom": 38, "magnetic_order": "antiferromagnetic", "kind_of_order_is_decided_in_this_method": false}, "notes_on_the_results": {"notes": ["Within 1.5 eV of the Fermi level the density of states, per eV and atom and averaged over about 0.1 eV, is highest (1.26) at the upper end of that range. Within 1.5 eV of the Fermi level it is lowest (0.26) at +0.15 eV.", "The remaining notes are on the crystal's structure and ground state.", "The magnetic order is undecided, since the lowest states are too close to rank with confidence."]}, "run_times": {"this_property": ["Our DFT code, r²SCAN single point with density of states (12 atoms, 300 k-points, 1,296-point k-mesh for the density of states, spin-polarised): 73 s on 16 vCPUs (AMD EPYC)."]}}